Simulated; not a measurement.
{"formula": "SrSmAlO4", "space_group": "I4mm", "property": "Bader charges", "method": {"name": "r²SCAN, with Bader's analysis of the density", "program": "our DFT code", "known_error": "In our tests on ten compounds of lanthanides with 4f in the core, our DFT code's charge on the lanthanide was 0.03 to 0.08 e higher than VASP's, and no other element's differed by more."}, "notes": ["Sites are numbered by element in the order of the structure's list, and are given only where an element's atoms differ by 0.05 e or more.", "A Bader charge is not an oxidation state: in a salt it's usually smaller, and in an alloy it also counts how the atoms share the space.", "Our own script averages the atoms' charges, and gives any maximum of the density on a bond between two like atoms of a non-metal or metalloid to those atoms.", "The remaining notes are on the crystal's structure and ground state.", "Sm is calculated as trivalent, with its 4f electrons held in the core, so their moment and levels are left out. Its PAW file is pslibrary's, regenerated with an added f projector that was set by agreement with VASP.", "Sm's empty 4f level may really lie below the conduction band, and narrow the gap.", "The gap in r²SCAN is usually too narrow, unless a real 4f level lies inside it."], "structure": {"cell": {"a": 3.717, "c": 12.271}, "sites": [["Sr", "2a", 0, 0, 0], ["Sm", "2a", 0, 0, 0.2838], ["Al", "2a", 0, 0, 0.6412], ["O", "2a", 0, 0, 0.4771], ["O", "2a", 0, 0, 0.805], ["O", "4b", 0, 0.5, 0.1512]], "relaxed_in": "r²SCAN", "starting_structure": "a calculated one from the Materials Project"}, "values": {"mean_charges_e": {"Sr": 1.57, "Sm": 2.15, "Al": 2.59, "O": -1.58}, "charges_of_unlike_sites_e": {"O1": -1.55, "O2": -1.53, "O3": -1.61}, "mean_basin_volumes_Å3": {"Sr": 14.9, "Sm": 15.2, "Al": 3.1, "O": 12.9}}, "ground_state": {"method": "r²SCAN", "program": "our DFT code", "energy_above_hull_meV_per_atom": 8, "magnetic_order_without_4f_moments": "none"}, "run_times": {"this_property": ["Our DFT code, r²SCAN single point with Bader charges (7 atoms, 512 k-points): 14 s on 4 vCPUs (Intel Xeon)."]}}